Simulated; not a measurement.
{"formula": "LaCePd6", "space_group": "P4/mmm", "property": "orbital make-up of the electronic states", "method": {"name": "r²SCAN, with Löwdin's projections of the states", "program": "our DFT code", "known_error": "In our tests on 61 crystals, our DFT code and VASP agreed within 0.05 eV on a centre and 1 point on a share nine times in ten, but another choice of orbitals often changes a share by 10 to 60% of itself, and typically moves a centre by 0.1 eV, or by 0.3 for an early metal's d and 0.7 for a metal's p."}, "notes": ["Our DFT code projects the states on free atoms' orbitals, made orthogonal by Löwdin's method, and our own script averages over energy, so counts and shares are approximate.", "A shell's centre is the mean energy of the middle 80% of its filled states, over all its element's atoms, and its marks are the means around their 10% and 90% points. Its count includes its share of the bonds, so a formally empty shell has one too.", "Energies are from the Fermi level, and states are counted down to −12 eV, or −17 for La 5d and Ce 5d. A shell may have gaps between its marks, so its centre is a mean and needn't be a level. Weight in a distant band can pull a mark far out, and the centre too.", "Densities of states are of both spins, and are converged to about 5%, except beside narrow peaks and in dips. Those at the Fermi level are averaged over about 0.1 eV, so beside a steep edge they take in its tail.", "The rest of the states lies in shells that aren't named, such as most elements' outer s, or in no orbital, as between the atoms. Most metals' empty p shells aren't projected on, so their neighbours' counts and shares take in part of that weight.", "The d shells of La and Ce are wide enough to take in part of the neighbours' states, so their weight in the filled states and at the Fermi level can be too high.", "The f shell of La is empty in the free atom, so its count is mixed in from other states, and its weight in the filled states and at the Fermi level depends much on the projection.", "These states are calculated without spin–orbit coupling, which would split Ce 4f.", "The remaining notes are on the crystal's structure and ground state.", "r²SCAN leaves the 4f electron of trivalent Ce at the Fermi level, which can make an insulator a metal. A partly filled 4f shell has several states in r²SCAN, and a calculation can end in one that is up to 0.1 eV per atom above the lowest."], "caution": "The crystal's structure or ground state is in some doubt; see the notes after the results.", "structure": {"cell": {"a": 4.171, "c": 8.331}, "sites": [["La", "1a", 0, 0, 0], ["Ce", "1b", 0, 0, 0.5], ["Pd", "1c", 0.5, 0.5, 0], ["Pd", "1d", 0.5, 0.5, 0.5], ["Pd", "4i", 0, 0.5, 0.2572]], "relaxed_in": "r²SCAN", "starting_structure": "a calculated one from the Materials Project"}, "values": {"filled_shells": {"La 5d": {"electrons_per_atom": 2.2, "centre_eV": -3.09, "lower_mark_eV": -4.7, "upper_mark_eV": -0.7}, "La 4f": {"electrons_per_atom": 0.2, "centre_eV": -2.68, "lower_mark_eV": -4.1, "upper_mark_eV": -1.0}, "Ce 5d": {"electrons_per_atom": 2.4, "centre_eV": -3.27, "lower_mark_eV": -4.8, "upper_mark_eV": -0.7}, "Ce 4f": {"electrons_per_atom": 1.0, "centre_eV": -1.36, "lower_mark_eV": -3.7, "upper_mark_eV": 0.0}, "Pd 4d": {"electrons_per_atom": 9.2, "centre_eV": -3.03, "lower_mark_eV": -4.4, "upper_mark_eV": -1.6}}, "mean_states_per_eV_per_atom_in_ranges_from_the_fermi_level": {"−1.5 to 0 eV": 0.62, "−0.3 to 0 eV": 0.35, "0 to 0.3 eV": 0.52, "0 to 1.5 eV": 1.21}, "shares_at_the_fermi_level_percent": {"Ce 4f": 65, "La 5d": 7, "Ce 5d": 6, "Pd 4d": 6, "La 4f": 1, "the rest": 16}}, "ground_state": {"method": "r²SCAN", "program": "our DFT code", "energy_above_hull_meV_per_atom": 0, "magnetic_order": "antiferromagnetic"}, "notes_on_the_results": {"notes": ["Within 1.5 eV of the Fermi level the density of states, per eV and atom and averaged over about 0.1 eV, is highest (2.95) at +0.95 eV. It stays above half of that from +0.78 to +1.08 eV. Within 1.5 eV of the Fermi level it is lowest (0.20) at +1.30 eV.", "The remaining notes are on the crystal's structure and ground state.", "Only some starts reach its moments, and DFT often gives such a metal moments that the real one lacks, so this one's may not be real."]}, "run_times": {"this_property": ["Our DFT code, r²SCAN single point with density of states (16 atoms, 243 k-points, 1,024-point k-mesh for the density of states, spin-polarised): 75 s on 16 vCPUs (AMD EPYC)."]}}